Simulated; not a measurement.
{"formula": "Hf2CuAg3", "space_group": "P4mm", "property": "plasma frequency and Fermi velocity", "method": {"name": "r²SCAN", "program": "The DFT code and BoltzTraP2 26.3.1", "known_error": "In our tests on 28 metals, its plasma frequencies missed the measured ones by 13% in the median and were mostly too high, most of all in the magnets Fe and FeSn, at 1.7 and 2.6 times the measured."}, "notes": ["BoltzTraP2 interpolated the bands from 192 irreducible k-points. The sums over the Fermi surface are at 300 K, without spin–orbit coupling. The plasma frequency is Drude's, unscreened. All electrons are taken to have one mean free path λ, which isn't calculated. Correlations that make electrons heavier are left out.", "These are the figures of the magnetic order that is given, and can change much with that order."], "caution": "The crystal's structure or ground state is in some doubt; see the notes after the results.", "structure": {"cell": {"a": 3.439, "c": 8.904}, "sites": [["Hf", "1a", 0, 0, 0], ["Hf", "1b", 0.5, 0.5, 0.4845], ["Cu", "1a", 0, 0, 0.3263], ["Ag", "1a", 0, 0, 0.6613], ["Ag", "1b", 0.5, 0.5, 0.1758], ["Ag", "1b", 0.5, 0.5, 0.8225]], "relaxed_in": "r²SCAN", "starting_structure": "a calculated one from the Open Quantum Materials Database"}, "values": {"plasma_frequency_eV": 3.47, "rms_fermi_velocity_1e5_m_per_s": 5.24, "resistivity_times_mean_free_path_1e-16_ohm_m2": 22.1, "lowest_plasma_frequency_eV": 2.84, "highest_plasma_frequency_eV": 3.74, "resistivity_times_mean_free_path_along_best_axis_1e-16_ohm_m2": 19.1, "resistivity_times_mean_free_path_along_worst_axis_1e-16_ohm_m2": 32.3, "spin_polarisation_of_current_percent": -4}, "ground_state": {"method": "r²SCAN", "program": "dft", "energy_above_hull_meV_per_atom": 105, "magnetic_order": "ferromagnetic", "kind_of_order_is_decided_in_this_method": false}, "notes_on_the_results": {"notes": ["The plasma frequency is 3.74 eV in the ab plane and 2.84 along c, with a root mean square of 3.47.", "The resistivity times λ is 19.1 × 10⁻¹⁶ Ω m² in the ab plane and 32.3 along c, with a harmonic mean of 22.1.", "The mean plasma frequency is 2.40 eV for the majority spin and 2.51 eV for the minority spin, which add in squares. In these sums the two spins have 0.14 and 0.15 states per eV and atom, with root-mean-square velocities of 5.22 and 5.26 × 10⁵ m/s. With one relaxation time, the current's spin polarisation is 4%, in favour of the minority spin.", "The remaining notes are on the crystal's structure and ground state.", "The magnetic order is undecided, since the lowest states are too close to rank with confidence. DFT often gives a metal weak moments that the real one lacks, so this one's may not be real."]}, "run_times": {"this_property": ["r²SCAN single point with band energies (6 atoms, 784 k-points, bands at 84 k-points, spin-polarised): 1.8 min on 4 vCPUs (Intel Xeon).", "r²SCAN single point with band energies, 2 runs (6 atoms, 784 k-points, spin-polarised): 25 s (bands at 192 k-points) and 60 s (bands at 320 k-points) on 16 vCPUs (Intel Xeon).", "BoltzTraP2, band interpolation and Boltzmann transport, 2 runs (6 atoms): 8 s (8 bands, 84 irreducible k-points) and 10 s (9 bands, 192 irreducible k-points) on 4 vCPUs (AMD EPYC).", "Together these used 31 vCPU-minutes."]}}